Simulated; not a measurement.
{"formula": "Nb2Pd", "space_group": "Fmmm", "property": "orbital make-up of the electronic states", "method": {"name": "r²SCAN, with Löwdin's projections of the states", "program": "our DFT code", "known_error": "In our tests on 61 crystals, our DFT code and VASP agreed within 0.05 eV on a centre and 1 point on a share nine times in ten, but another choice of orbitals often changes a share by 10 to 60% of itself, and typically moves a centre by 0.1 eV, or by 0.3 for an early metal's d and 0.7 for a metal's p."}, "notes": ["Our DFT code projects the states on free atoms' orbitals, made orthogonal by Löwdin's method, and our own script averages over energy, so counts and shares are approximate.", "A shell's centre is the mean energy of the middle 80% of its filled states, over all its element's atoms, and its marks are the means around their 10% and 90% points. Its count includes its share of the bonds, so a formally empty shell has one too.", "Energies are from the Fermi level, and states are counted down to −12 eV, or −17 for Nb 4d. A shell may have gaps between its marks, so its centre is a mean and needn't be a level. Weight in a distant band can pull a mark far out, and the centre too.", "Densities of states are of both spins, and are converged to about 5%, except beside narrow peaks and in dips. Those at the Fermi level are averaged over about 0.1 eV, so beside a steep edge they take in its tail.", "The rest of the states lies in shells that aren't named, such as most elements' outer s, or in no orbital, as between the atoms. Most metals' empty p shells aren't projected on, so their neighbours' counts and shares take in part of that weight."], "values": {"filled_shells": {"Nb 4d": {"electrons_per_atom": 4.2, "centre_eV": -1.95, "lower_mark_eV": -4.3, "upper_mark_eV": -0.4}, "Pd 4d": {"electrons_per_atom": 9.2, "centre_eV": -3.45, "lower_mark_eV": -4.8, "upper_mark_eV": -1.5}}, "states_at_the_fermi_level_per_eV_per_atom": 0.66, "mean_states_per_eV_per_atom_in_ranges_from_the_fermi_level": {"−1.5 to 0 eV": 1.1, "−0.3 to 0 eV": 0.77, "0 to 0.3 eV": 0.58, "0 to 1.5 eV": 0.64}, "shares_at_the_fermi_level_percent": {"Nb 4d": 73, "Pd 4d": 12, "the rest": 15}, "states_at_the_fermi_level_per_eV_per_atom_of_its_element": {"Nb 4d": 0.73, "Pd 4d": 0.23}}, "structure": {"cell": {"a": 3.603, "b": 4.281, "c": 13.051}, "sites": [["Nb", "8i", 0, 0, 0.3375], ["Pd", "4a", 0, 0, 0]], "relaxed_in": "r²SCAN", "starting_structure": "a calculated one from the Materials Project"}, "ground_state": {"method": "r²SCAN", "program": "our DFT code", "energy_above_hull_meV_per_atom": 0, "magnetic_order": "none"}, "notes_on_the_results": {"notes": ["Within 1.5 eV of the Fermi level the density of states, per eV and atom and averaged over about 0.1 eV, is highest (1.38) at −1.40 eV. Within 1.5 eV of the Fermi level it is lowest (0.56) at +0.65 eV."]}, "run_times": {"this_property": ["Our DFT code, r²SCAN single point with density of states (3 atoms, 13×13×13 k-mesh, 24×24×24 k-mesh for the density of states): 13 s on 16 vCPUs (AMD EPYC)."]}}